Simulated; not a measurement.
{"formula": "BiSc6Se3S2", "space_group": "C2/m", "property": "optical response and colour of a metal", "method": {"name": "r²SCAN", "program": "dft", "known_error": "In our tests on 21 metals, its reflectance near 633 nm missed the measured one by 4 percentage points in the median, but by 19 to 28 in copper, TiN and AuAl₂, and in an earlier test by 38 in VN."}, "notes": ["The spectrum is that of independent particles, without local fields or spin–orbit coupling. The free electrons' damping isn't calculated, but taken as 0.1 eV. The transitions between bands are smeared by 0.1 eV, and their lifetimes, which would smooth peaks and dips, are left out.", "A reflectance is a flat surface's at normal incidence, and the colour is that of its mirror reflection in daylight. They and ε are means over polarisations. The film is free-standing and has that mean ε, and the sunlight is AM1.5G. The sphere is far smaller than the wavelength, and a value for a range is a mean over photon energy.", "The lowest plasmon is taken as the first energy at which ε₁ rises through zero with an ε₂ under 2, or under 5 if that zero is sharp. The strongest peak of energy loss can lie far higher. Over 8 eV ε₁ often grazes zero, so the plasmon can be many eV wide, and another zero could have counted. Its energy hasn't been tested against measurement."], "values": {"unscreened_plasma_energy_of_free_electrons_eV": 2.64, "least_unscreened_plasma_energy_over_polarisations_eV": 1.89, "polarisation_of_plasmon_and_onset": "in the direction in which the crystal conducts best", "lowest_plasmon_eV": 18.1, "interband_onset_eV": null, "reflectance_percent": {"450 nm": 30, "550 nm": 29, "633 nm": 38, "650 nm": 40}, "permittivity_at_633_nm": {"ε1": -1.2, "ε2": 6.6}, "interband_ε2": {"0.5 eV": 54, "0.75 eV": 49, "1 eV": 23, "1.25 eV": 13, "1.5 eV": 11, "2 eV": 6.2, "3 eV": 6.0, "5 eV": 7.7}, "plasmonic_quality_−ε1/ε2_at_633_nm": 0.18, "colour_CIELAB": {"L*": 62, "a*": 5, "b*": 1, "C*": 5}, "sunlight_absorbed_by_an_opaque_piece_percent": 50, "daylight_through_a_10_nm_film_percent": 55, "width_of_hyperbolic_range_eV": 0.05, "absorption_of_a_small_sphere_in_water_um2_per_um3": {"400 to 700 nm": 24, "700 to 1350 nm": 12}, "mean_interband_ε2_from_800_to_2500_nm": 30}, "structure": {"cell": {"a": 16.896, "b": 3.87, "c": 7.784, "beta": 103.54}, "sites": [["Bi", "2a", 0, 0, 0], ["Sc", "4i", 0.1743, 0, 0.5705], ["Sc", "4i", 0.1763, 0, 0.1209], ["Sc", "4i", 0.4877, 0, 0.7247], ["Se", "2c", 0, 0, 0.5], ["Se", "4i", 0.3375, 0, 0.1658], ["S", "4i", 0.3307, 0, 0.6586]], "relaxed_in": "r²SCAN", "starting_structure": "a calculated one from the Alexandria database"}, "ground_state": {"method": "r²SCAN", "program": "dft", "energy_above_hull_meV_per_atom": 90, "magnetic_order": "none"}, "notes_on_the_results": {"notes": ["The free electrons' plasma energy is 2.64 eV (3.6 along b, 2.0 at 3° from a and 1.9 nearly perpendicular to the ab plane). The plasmon is given for light polarised in the direction in which the crystal conducts best. That polarisation's ε₁ first rises through zero at 2.03 eV, but with an ε₂ of 4.1 that is too damped to count as a plasmon. With such a loss a zero counts only if its width is under a fifth of its energy, and this one's width is 0.71 eV. The lowest zero that is sharp, or has little loss, is the plasmon at 18.10 eV.", "Up to 8 eV, the mean ε₂ of the transitions between bands has local peaks of 67 at 0.6 eV and 7.9 at 4.9 eV. For light polarised in the direction in which the crystal conducts best, the ε₂ of the transitions between bands is already over 1 at 0.3 eV, the lowest energy that is looked at, so no onset is given. A clear window, in which it stays under 1 just above the plasmon, is looked for only where the plasmon lies under 5 eV.", "At 633 nm, by axis, ε is −3.4 + 11i along c, −0.76 + 4.3i along b and 0.55 + 4.9i perpendicular to the bc plane. Depending on the polarisation, the reflectance runs from 28 to 51%, a contrast of 23 points.", "Between 0.5 and 5 eV, a small sphere of it in water absorbs with its most prominent peak at 1.84 eV, where its cross-section for each volume is 28 μm² per μm³ and ε is −2.1 + 4.6i for the polarisation that absorbs most. By 5 eV that cross-section has risen further, to 40. The sphere's plasmon needs ε₁ near −3.5 and a small ε₂.", "From 0.39 eV to 0.44 eV the crystal is hyperbolic: ε₁ is negative for one polarisation and positive for another, and in both larger in size than ε₂. The loss matters least at 0.40 eV, where ε is −103 + 67i along b and 53 + 49i at 33° from a. Its lower end is set by the positive ε₁, and just beyond it ε is 46 + 46i at 35° from a. Its upper end is set by the positive ε₁, and just beyond it ε is 67 + 67i at 32° from a."]}, "run_times": {"this_property": ["r²SCAN single point with independent-particle optics (12 atoms, 288 k-points, 144-point k-mesh for the optics, 173 bands, k·p interpolation between the k-points): 2.0 min on 16 vCPUs (Intel Xeon)."]}}